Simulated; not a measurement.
{"series": "Crystals in P6_3/mcm with 6 Si and 4+6 X in the primitive cell: Hall coefficients", "what_changes": "the element X, and at times its site or the structure's type", "about": "These values are gathered from the members' own records, and the series may have further members that aren't given here. A pair of members is compared in the methods that have both. The methods disagree on it if two put it in opposite orders, each by more than any stated margin, and it's otherwise too close to tell if one is within that margin. Signs are counted likewise. A percentage is null where the mean size is within the margin. Agreement between methods doesn't show that they're right.", "quantities": [{"quantity": "the mean weak-field Hall coefficient at 295 K, for equal mean free paths, in 1e-10 m³/C", "methods_and_checks": ["Plane-wave PAW DFT, on perfect crystals at zero pressure, some of which may really be disordered, or stable only at another pressure or temperature. The main method is r²SCAN. Every method takes the main one's 0 K lattice. The transport is semiclassical, and the scattering isn't calculated: all states are assumed to have equal paths. The mean is a third of the Hall tensor's trace, and is negative for electrons. Our Hall coefficients missed their lab check, which was fixed beforehand for equal paths. In 15 nonmagnetic compounds at room temperature, two of them silicides and none an aluminide, the main method's differed from the measured ones by a median 59%, with one sign wrong, and 5 of 14 elements' signs were wrong too. For equal times the compounds' differed by 57%, with no sign wrong. With the phonons' own scattering they differed by 39%, with no sign wrong, in the 14 that gave a value. Most of the measurements are of films or were read off figures, and three doubtful ones were left out. Other studies of three of our worst misses, which we looked for only afterwards, differ from those used by up to tenfold and lie nearer to ours, so these figures may overstate our errors up to twofold."], "members": [{"member": "Sc5Si3 (P6_3/mcm)", "note": "In HSE06 the program warned of a possible lower state, with a gap or unpaired spins, though true metals can get that warning too. None was searched for.", "r²SCAN": -5.94, "PBEsol": -5.4, "LAK": -6.37, "HSE06": -6.42}, {"member": "Ti5Si3 (P6_3/mcm)", "note": "In HSE06 the program warned of a possible lower state, with a gap or unpaired spins, though true metals can get that warning too. None was searched for. In r²SCAN its bands' parts of the mean Hall coefficient for equal paths nearly cancel, so unequal scattering could change even its sign.", "r²SCAN": 0.603, "PBEsol": 0.515, "LAK": 0.588, "HSE06": 3.13}, {"member": "Y5Si3 (P6_3/mcm)", "note": "In HSE06 the program warned of a possible lower state, with a gap or unpaired spins, though true metals can get that warning too. None was searched for.", "r²SCAN": -15.9, "PBEsol": -15.4, "LAK": -15.2, "HSE06": -14.3, "r²SCAN with spin–orbit coupling": -16.1}, {"member": "Zr5Si3 (P6_3/mcm)", "note": "In HSE06 the program warned of a possible lower state, with a gap or unpaired spins, though true metals can get that warning too. None was searched for. For a field along at least one axis, the Hall coefficient's sign depends on the scattering. In r²SCAN its bands' parts of the mean Hall coefficient for equal paths nearly cancel, so unequal scattering could change even its sign. In PBEsol the Hall tensor's terms change sharply with energy, which our row of energies may not resolve, so at 295 K it may be 10% off or more.", "r²SCAN": 0.333, "PBEsol": -0.101, "LAK": 0.575, "HSE06": 4.17, "r²SCAN with spin–orbit coupling": 0.368}, {"member": "Lu5Si3 (P6_3/mcm)", "note": "In HSE06 the program warned of a possible lower state, with a gap or unpaired spins, though true metals can get that warning too. None was searched for.", "r²SCAN": -11.4, "PBEsol": -11.8, "LAK": -11.3, "HSE06": -12.0, "r²SCAN with spin–orbit coupling": -12.1}, {"member": "Hf5Si3 (P6_3/mcm)", "note": "In HSE06 the program warned of a possible lower state, with a gap or unpaired spins, though true metals can get that warning too. None was searched for. The mean Hall coefficient's sign depends on the scattering: r²SCAN's for equal paths is the opposite of that for equal times, and so may be wrong. In r²SCAN its bands' parts of the mean Hall coefficient for equal paths nearly cancel, so unequal scattering could change even its sign.", "r²SCAN": -1.4, "PBEsol": -1.38, "LAK": -1.43, "HSE06": -0.011, "r²SCAN with spin–orbit coupling": -1.32}], "agreement": {"margin": 0.05, "all methods": {"on_each_member's_sign": {"agree": 4, "disagree": 1, "too_close_to_tell": 1}, "on_each_pair's_order": {"agree": 14, "disagree": 1}}, "PBEsol against r²SCAN": {"on_each_member's_sign": {"agree": 5, "disagree": 1}, "on_each_pair's_order": {"agree": 15, "disagree": 0}, "mean_difference": 0.023, "mean_absolute_difference_as_percent_of_the_mean_size": 5.6, "mean_absolute_difference_in_changes_between_members_as_percent_of_their_mean_size": 6.3}, "LAK against r²SCAN": {"on_each_member's_sign": {"agree": 6, "disagree": 0}, "on_each_pair's_order": {"agree": 14, "disagree": 0, "too_close_to_tell": 1}, "mean_difference": 0.0945, "mean_absolute_difference_as_percent_of_the_mean_size": 4.3, "mean_absolute_difference_in_changes_between_members_as_percent_of_their_mean_size": 5.4}, "HSE06 against r²SCAN": {"on_each_member's_sign": {"agree": 5, "disagree": 0, "too_close_to_tell": 1}, "on_each_pair's_order": {"agree": 14, "disagree": 1}, "mean_difference": 1.38, "mean_absolute_difference_as_percent_of_the_mean_size": 29.3, "mean_absolute_difference_in_changes_between_members_as_percent_of_their_mean_size": 25.7}, "r²SCAN with spin–orbit coupling against r²SCAN": {"on_each_member's_sign": {"agree": 4, "disagree": 0}, "on_each_pair's_order": {"agree": 6, "disagree": 0}, "mean_difference": -0.196, "mean_absolute_difference_as_percent_of_the_mean_size": 3.5, "mean_absolute_difference_in_changes_between_members_as_percent_of_their_mean_size": 4.4}}}, {"quantity": "the mean weak-field Hall coefficient at 295 K, for equal relaxation times, in 1e-10 m³/C", "methods_and_checks": ["Plane-wave PAW DFT, on perfect crystals at zero pressure, some of which may really be disordered, or stable only at another pressure or temperature. The main method is r²SCAN. Every method takes the main one's 0 K lattice. The transport is semiclassical, and the scattering isn't calculated: all states are assumed to have equal times. The mean is a third of the Hall tensor's trace, and is negative for electrons. Our Hall coefficients missed their lab check, which was fixed beforehand for equal paths. In 15 nonmagnetic compounds at room temperature, two of them silicides and none an aluminide, the main method's differed from the measured ones by a median 59%, with one sign wrong, and 5 of 14 elements' signs were wrong too. For equal times the compounds' differed by 57%, with no sign wrong. With the phonons' own scattering they differed by 39%, with no sign wrong, in the 14 that gave a value. Most of the measurements are of films or were read off figures, and three doubtful ones were left out. Other studies of three of our worst misses, which we looked for only afterwards, differ from those used by up to tenfold and lie nearer to ours, so these figures may overstate our errors up to twofold."], "members": [{"member": "Sc5Si3 (P6_3/mcm)", "note": "In HSE06 the program warned of a possible lower state, with a gap or unpaired spins, though true metals can get that warning too. None was searched for.", "r²SCAN": -7.81, "PBEsol": -10.9, "LAK": -6.88, "HSE06": -4.02}, {"member": "Ti5Si3 (P6_3/mcm)", "note": "In HSE06 the program warned of a possible lower state, with a gap or unpaired spins, though true metals can get that warning too. None was searched for. In r²SCAN its bands' parts of the mean Hall coefficient for equal paths nearly cancel, so unequal scattering could change even its sign.", "r²SCAN": 2.24, "PBEsol": 2.24, "LAK": 2.34, "HSE06": 4.23}, {"member": "Y5Si3 (P6_3/mcm)", "note": "In HSE06 the program warned of a possible lower state, with a gap or unpaired spins, though true metals can get that warning too. None was searched for.", "r²SCAN": -22.7, "PBEsol": -26.9, "LAK": -19.6, "HSE06": -17.0, "r²SCAN with spin–orbit coupling": -23.8}, {"member": "Zr5Si3 (P6_3/mcm)", "note": "In HSE06 the program warned of a possible lower state, with a gap or unpaired spins, though true metals can get that warning too. None was searched for. For a field along at least one axis, the Hall coefficient's sign depends on the scattering. In r²SCAN its bands' parts of the mean Hall coefficient for equal paths nearly cancel, so unequal scattering could change even its sign. In PBEsol the Hall tensor's terms change sharply with energy, which our row of energies may not resolve, so at 295 K it may be 10% off or more.", "r²SCAN": 3.83, "PBEsol": 3.72, "LAK": 3.98, "HSE06": 5.73, "r²SCAN with spin–orbit coupling": 3.92}, {"member": "Lu5Si3 (P6_3/mcm)", "note": "In HSE06 the program warned of a possible lower state, with a gap or unpaired spins, though true metals can get that warning too. None was searched for.", "r²SCAN": -20.1, "PBEsol": -22.8, "LAK": -19.0, "HSE06": -19.0, "r²SCAN with spin–orbit coupling": -22.9}, {"member": "Hf5Si3 (P6_3/mcm)", "note": "In HSE06 the program warned of a possible lower state, with a gap or unpaired spins, though true metals can get that warning too. None was searched for. The mean Hall coefficient's sign depends on the scattering: r²SCAN's for equal paths is the opposite of that for equal times, and so may be wrong. In r²SCAN its bands' parts of the mean Hall coefficient for equal paths nearly cancel, so unequal scattering could change even its sign.", "r²SCAN": 1.61, "PBEsol": 1.67, "LAK": 1.53, "HSE06": 2.95, "r²SCAN with spin–orbit coupling": 1.89}], "agreement": {"margin": 0.05, "all methods": {"on_each_member's_sign": {"agree": 6, "disagree": 0}, "on_each_pair's_order": {"agree": 14, "disagree": 1}}, "PBEsol against r²SCAN": {"on_each_member's_sign": {"agree": 6, "disagree": 0}, "on_each_pair's_order": {"agree": 15, "disagree": 0}, "mean_difference": -1.67, "mean_absolute_difference_as_percent_of_the_mean_size": 17.4, "mean_absolute_difference_in_changes_between_members_as_percent_of_their_mean_size": 15.9}, "LAK against r²SCAN": {"on_each_member's_sign": {"agree": 6, "disagree": 0}, "on_each_pair's_order": {"agree": 15, "disagree": 0}, "mean_difference": 0.883, "mean_absolute_difference_as_percent_of_the_mean_size": 9.4, "mean_absolute_difference_in_changes_between_members_as_percent_of_their_mean_size": 9.4}, "HSE06 against r²SCAN": {"on_each_member's_sign": {"agree": 6, "disagree": 0}, "on_each_pair's_order": {"agree": 14, "disagree": 1}, "mean_difference": 2.64, "mean_absolute_difference_as_percent_of_the_mean_size": 27.1, "mean_absolute_difference_in_changes_between_members_as_percent_of_their_mean_size": 14.6}, "r²SCAN with spin–orbit coupling against r²SCAN": {"on_each_member's_sign": {"agree": 4, "disagree": 0}, "on_each_pair's_order": {"agree": 6, "disagree": 0}, "mean_difference": -0.882, "mean_absolute_difference_as_percent_of_the_mean_size": 8.9, "mean_absolute_difference_in_changes_between_members_as_percent_of_their_mean_size": 10.3}}}, {"quantity": "the transverse magnetoresistance at 295 K, in 10 T and for a path of 10 nm, in %", "methods_and_checks": ["Plane-wave PAW DFT, on perfect crystals at zero pressure, some of which may really be disordered, or stable only at another pressure or temperature. The main method is r²SCAN. Every method takes the main one's 0 K lattice. The transport is semiclassical, and the scattering isn't calculated: all states are assumed to have equal paths. It's a mean over three axes at right angles, and has no lab check."], "members": [{"member": "Sc5Si3 (P6_3/mcm)", "note": "In HSE06 the program warned of a possible lower state, with a gap or unpaired spins, though true metals can get that warning too. None was searched for.", "r²SCAN": 2.4, "PBEsol": 2.9, "LAK": 2.6, "HSE06": 2.1}, {"member": "Ti5Si3 (P6_3/mcm)", "note": "In HSE06 the program warned of a possible lower state, with a gap or unpaired spins, though true metals can get that warning too. None was searched for.", "r²SCAN": 1.0, "PBEsol": 0.99, "LAK": 1.1, "HSE06": 1.1}, {"member": "Y5Si3 (P6_3/mcm)", "note": "In HSE06 the program warned of a possible lower state, with a gap or unpaired spins, though true metals can get that warning too. None was searched for.", "r²SCAN": 2.0, "PBEsol": 2.4, "LAK": 2.0, "HSE06": 2.1, "r²SCAN with spin–orbit coupling": 2.1}, {"member": "Zr5Si3 (P6_3/mcm)", "note": "In HSE06 the program warned of a possible lower state, with a gap or unpaired spins, though true metals can get that warning too. None was searched for.", "r²SCAN": 1.6, "PBEsol": 1.6, "LAK": 1.5, "HSE06": 1.4, "r²SCAN with spin–orbit coupling": 1.7}, {"member": "Lu5Si3 (P6_3/mcm)", "note": "In HSE06 the program warned of a possible lower state, with a gap or unpaired spins, though true metals can get that warning too. None was searched for.", "r²SCAN": 1.9, "PBEsol": 2.1, "LAK": 2.0, "HSE06": 1.8, "r²SCAN with spin–orbit coupling": 2.1}, {"member": "Hf5Si3 (P6_3/mcm)", "note": "In HSE06 the program warned of a possible lower state, with a gap or unpaired spins, though true metals can get that warning too. None was searched for.", "r²SCAN": 2.3, "PBEsol": 2.4, "LAK": 2.5, "HSE06": 2.1, "r²SCAN with spin–orbit coupling": 2.1}], "agreement": {"margin": 0.01, "all methods": {"on_each_member's_sign": {"agree": 6, "disagree": 0}, "on_each_pair's_order": {"agree": 10, "disagree": 0, "too_close_to_tell": 5}}, "PBEsol against r²SCAN": {"on_each_member's_sign": {"agree": 6, "disagree": 0}, "on_each_pair's_order": {"agree": 14, "disagree": 0, "too_close_to_tell": 1}, "mean_difference": 0.198, "mean_absolute_difference_as_percent_of_the_mean_size": 10.8, "mean_absolute_difference_in_changes_between_members_as_percent_of_their_mean_size": 41.8}, "LAK against r²SCAN": {"on_each_member's_sign": {"agree": 6, "disagree": 0}, "on_each_pair's_order": {"agree": 14, "disagree": 0, "too_close_to_tell": 1}, "mean_difference": 0.0833, "mean_absolute_difference_as_percent_of_the_mean_size": 6.3, "mean_absolute_difference_in_changes_between_members_as_percent_of_their_mean_size": 22.8}, "HSE06 against r²SCAN": {"on_each_member's_sign": {"agree": 6, "disagree": 0}, "on_each_pair's_order": {"agree": 12, "disagree": 0, "too_close_to_tell": 3}, "mean_difference": -0.1, "mean_absolute_difference_as_percent_of_the_mean_size": 8.9, "mean_absolute_difference_in_changes_between_members_as_percent_of_their_mean_size": 32.6}, "r²SCAN with spin–orbit coupling against r²SCAN": {"on_each_member's_sign": {"agree": 4, "disagree": 0}, "on_each_pair's_order": {"agree": 3, "disagree": 0, "too_close_to_tell": 3}, "mean_difference": 0.05, "mean_absolute_difference_as_percent_of_the_mean_size": 7.7, "mean_absolute_difference_in_changes_between_members_as_percent_of_their_mean_size": 54.5}}}]}